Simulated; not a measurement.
{"formula": "Sr2Pd3Ga4Sn", "space_group": "P-4m2", "property": "optical response and colour of a metal", "method": {"name": "r²SCAN", "program": "dft", "known_error": "In our tests on 21 metals, its reflectance near 633 nm missed the measured one by 4 percentage points in the median, but by 19 to 28 in copper, TiN and AuAl₂, and in an earlier test by 38 in VN."}, "notes": ["The spectrum is that of independent particles, without local fields or spin–orbit coupling. The free electrons' damping isn't calculated, but taken as 0.1 eV. The transitions between bands are smeared by 0.1 eV, and their lifetimes, which would smooth peaks and dips, are left out.", "A reflectance is a flat surface's at normal incidence, and the colour is that of its mirror reflection in daylight. They and ε are means over polarisations. The film is free-standing and has that mean ε, and the sunlight is AM1.5G. The sphere is far smaller than the wavelength, and a value for a range is a mean over photon energy.", "The lowest plasmon is taken as the first energy at which ε₁ rises through zero with an ε₂ under 2, or under 5 if that zero is sharp. The strongest peak of energy loss can lie far higher. Over 8 eV ε₁ often grazes zero, so the plasmon can be many eV wide, and another zero could have counted. Its energy hasn't been tested against measurement."], "values": {"unscreened_plasma_energy_of_free_electrons_eV": 4.59, "least_unscreened_plasma_energy_over_polarisations_eV": 2.36, "polarisation_of_plasmon_and_onset": "across c", "lowest_plasmon_eV": 12.37, "interband_onset_eV": null, "reflectance_percent": {"450 nm": 51, "550 nm": 62, "633 nm": 61, "650 nm": 62}, "permittivity_at_633_nm": {"ε1": -7.2, "ε2": 15}, "interband_ε2": {"0.5 eV": 74, "0.75 eV": 59, "1 eV": 37, "1.25 eV": 22, "1.5 eV": 18, "2 eV": 15, "3 eV": 7.3, "5 eV": 5.5}, "plasmonic_quality_−ε1/ε2_at_633_nm": 0.47, "colour_CIELAB": {"L*": 83, "a*": -4, "b*": 9, "C*": 10}, "sunlight_absorbed_by_an_opaque_piece_percent": 34, "daylight_through_a_10_nm_film_percent": 30, "width_of_hyperbolic_range_eV": 0.0, "absorption_of_a_small_sphere_in_water_um2_per_um3": {"400 to 700 nm": 25, "700 to 1350 nm": 5.5}, "mean_interband_ε2_from_800_to_2500_nm": 39}, "structure": {"cell": {"a": 4.371, "c": 10.913}, "sites": [["Sr", "2g", 0, 0.5, 0.2582], ["Pd", "1a", 0, 0, 0], ["Pd", "2g", 0, 0.5, 0.6203], ["Ga", "1c", 0.5, 0.5, 0.5], ["Ga", "1d", 0, 0, 0.5], ["Ga", "2g", 0, 0.5, 0.8517], ["Sn", "1b", 0.5, 0.5, 0]], "relaxed_in": "r²SCAN", "starting_structure": "a calculated one from the Alexandria database"}, "ground_state": {"method": "r²SCAN", "program": "dft", "energy_above_hull_meV_per_atom": 45, "magnetic_order": "none"}, "notes_on_the_results": {"notes": ["The free electrons' plasma energy is 4.59 eV (5.4 across c and 2.4 along c). The plasmon is given for light polarised across c, where the crystal conducts best. That polarisation's ε₁ first rises through zero at 6.15 eV, but with an ε₂ of 4.6 that is too damped to count as a plasmon. With such a loss a zero counts only if its width is under a fifth of its energy, and this one's width is more than that energy. The lowest zero that is sharp, or has little loss, is the plasmon at 12.37 eV.", "For light polarised across c, the ε₂ of the transitions between bands is already over 1 at 0.3 eV, the lowest energy that is looked at, so no onset is given. A clear window, in which it stays under 1 just above the plasmon, is looked for only where the plasmon lies under 5 eV.", "At 633 nm, by axis, ε is −5.1 + 17i across c and −11 + 12i along c. Depending on the polarisation, it reflects 58% across c and 69% along c, a contrast of 11 points.", "The absorption of a small sphere of it in water has no strong, clear peak between 0.5 and 5 eV, but rises to 79 μm² per μm³ by 5 eV. The sphere's plasmon needs ε₁ near −3.5 and a small ε₂.", "From 2.87 eV to 3.69 eV, ε₁ is negative for one polarisation and positive for another, and that is the widest of several such stretches. But to count as hyperbolic it has to be larger in size than ε₂ in both, and no such range is 0.05 eV wide. Within that stretch it comes nearest at 3.16 eV, where ε is −2.9 + 7.6i across c and 1.3 + 7.8i along c."]}, "run_times": {"this_property": ["r²SCAN single point with independent-particle optics (10 atoms, 294 k-points, 147-point k-mesh for the optics, 159 bands, k·p interpolation between the k-points): 1.9 min on 4 vCPUs (AMD EPYC)."]}}